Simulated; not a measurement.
{"what": "The least recoil energy that knocks MoH off a surface, as in sputtering and in the ion step of plasma atomic layer etching", "surface": "bare Mo(110), then modified (added H: 18 in the cell, or 21.5 per nm²)", "kick": "It's given to the group MoH, led by its Mo, with ligands that it shared with its neighbours, along the outward normal.", "series": "Other records change the material, its ending, the modifier, its coverage, the kicked atoms or the angle.", "method": "Born–Oppenheimer molecular dynamics in plane-wave PAW DFT, with r²SCAN in VASP, a cutoff of 400 eV and no dipole correction. It has a shifted 2×2 mesh, Gaussian smearing of 0.2 eV, whose free energy it follows, and the PAW files H and Mo.", "search": "The kicked atoms are given one common velocity, and the rest start still, at 0 K. Velocity Verlet moves them on VASP's forces, with no thermostat and a time step that keeps each move under about 0.1 Å. As bonds stretch, the electrons are solved again from spin-polarised starts, and a lower state is taken. A trial near the threshold then goes back to about where that state became the lower. The energy that it still gains is added to the outward motion of the kicked atoms and their ligands. A trial ends once the leading atom has turned back, or has come clear, with whatever it carries, by 2.5 Å more than the covalent radii's sum and at least 4 Å, or by 0.8 Å less once it's over the whole slab and pulled by under 0.2 eV/Å. One that does neither in 1.6 ps or 700 steps, or that nears the slab's next image, counts as not leaving. One that is clear counts as leaving if it has energy to spare. That is its kinetic energy along the normal, less the binding that remains and the numerical drift of the total energy, of which a hot molecule, or one with atoms that weren't kicked, is charged only its rise's share. The binding comes from the slab and the fragment calculated apart, each neutral and as it stands. Kicks are tried until one that takes it off and one that doesn't lie within 6%. That assumes that a stronger kick never does less, which can fail where the atom runs into others or can take them with it. Where that seemed likely, a weaker kick was tried too.", "limits": "This is one site and one direction, and counts only the first flight. What leaves is taken to be neutral, and the electrons stay in their lowest state that was found. Their total spin is free to change, which a real flight may be too quick for, and would then cost more. There are no vibrations, which would spread the threshold, and no spin–orbit coupling, which would lower it for a heavy open-shell atom. It isn't the ion energy at which sputtering begins, since an ion passes on only part of its energy, and that has to be turned outwards.", "check_against_measurements": "Three thresholds in r²SCAN were checked against electron-beam damage. A threshold's largest part is the energy to free an atom, which was checked by 24 elements' cohesive energies, without zero-point or spin–orbit terms. In r²SCAN those are a mean of 0.36 eV (6%) off, and the differences between elements 0.51 eV (25%), of which 94% have the right sign. The three thresholds meet the marks that were set beforehand, but those differences miss theirs, of 20%, so a comparison between elemental solids is rough. Mo's own cohesive energy is 5.70 eV, 16.5% under the measured one (Kittel, 2005). Its bonds to other elements weren't checked.", "slab": "Mo₆₀H₁₈, over 84 Å². The slab was cut from the bulk crystal, with 5 atomic layers. The lowest 2 are held at the bulk's places. The modified layer is the lowest, in r²SCAN+rVV10 in our DFT code, of those that learned potentials proposed after 24,736 trial structures. A plasma leaves a layer that is less ordered, and often thicker. Its lattice is r²SCAN+rVV10's, from our DFT code. Its free atoms were relaxed in r²SCAN in VASP, to a largest force of 0.03 eV/Å.", "threshold_in_r²SCAN": {"eV": 10.0, "between_eV": [9.754, 10.29], "found": "as the middle of those two kicks, to within 2.7%", "the_Mo_leaves_just_above_it_as": "Mo"}, "the_kicked_atoms": {"about": "In r²SCAN, before the kick. Bonds are judged by distance, up to 1.25 times the covalent radii's sum, but none is counted between a compound's cations, and only one for an H on a non-metal. Bader's charges scatter by about 0.1 e between like atoms.", "kicked_mass_Da": 97.0, "depth_of_the_Mo_under_the_highest_atom_Å": 1.17, "bonds_to_the_rest_Å": {"Mo–Mo": [2.73, 2.73, 2.73, 2.73, 2.83, 2.83, 3.16, 3.16, 3.22, 3.22], "Mo–H": [1.9, 1.9, 1.9], "H–Mo": [1.85]}, "bonds_within_the_group_Å": {"Mo–H": [1.9]}, "in_the_way": "Going straight, a kicked Mo would pass 1.49 Å from H 56. They're 1.90 Å apart at rest, and their covalent radii sum to 1.85. So it probably has to squeeze past, and the threshold may not be a measure of its bonds alone.", "Bader_charges_e": {"the_kicked_Mo": 0.52, "the_whole_group": 0.21, "mean_of_the_atoms_that_hold_it": {"H": -0.3, "Mo": 0.27}}}, "frozen_removal_energy": {"about": "The energy to take the kicked atoms far away with every atom frozen, theirs and the slab's, as single points on the r²SCAN structure. The slab and the free atoms are each neutral, and each the lowest that a few starting spins led to. The other methods start from r²SCAN's electronic states, and only rVV10 has long-range dispersion. Nothing relaxes, so it's more than a desorption energy.", "eV": {"r²SCAN": 9.06, "r²SCAN+rVV10": 9.49, "PBEsol": 10.62, "RPBE": 8.42}, "the_methods": "agree that it costs energy", "spread_eV": 2.2, "spread_%_of_r²SCAN's": 24.2, "moments_in_r²SCAN_μB": {"free MoH": 5, "the slab that is left": 0.0}}, "trials_in_r²SCAN": [{"kick_eV": 8.291, "outcome": "the Mo turned back", "after_fs": 181, "steps_calculated": 85, "highest_rise_of_the_group's_centre_Å": 3.25, "gained_by_changes_of_spin_state_eV": 0.01, "drift_of_the_total_energy_%_of_the_kick": 0.3}, {"kick_eV": 9.754, "outcome": "the Mo turned back", "kicked_atoms_that_the_Mo_left_behind": ["H"], "after_fs": 340, "steps_calculated": 230, "highest_rise_of_the_group's_centre_Å": 4.18, "gained_by_changes_of_spin_state_eV": 0.02, "drift_of_the_total_energy_%_of_the_kick": 0.0}, {"kick_eV": 10.29, "outcome": "Mo leaves", "kicked_atoms_that_the_Mo_left_behind": ["H"], "after_fs": 200, "steps_calculated": 104, "highest_rise_of_the_group's_centre_Å": 4.64, "kinetic_energy_along_the_normal_eV": 0.55, "binding_that_remains_eV": 0.17, "spare_eV": 0.34, "gained_by_changes_of_spin_state_eV": 0.02, "drift_of_the_total_energy_%_of_the_kick": 0.3}, {"kick_eV": 11.04, "outcome": "Mo leaves", "kicked_atoms_that_the_Mo_left_behind": ["H"], "after_fs": 173, "steps_calculated": 88, "highest_rise_of_the_group's_centre_Å": 4.78, "kinetic_energy_along_the_normal_eV": 1.36, "binding_that_remains_eV": 0.17, "spare_eV": 1.16, "gained_by_changes_of_spin_state_eV": 0.02, "drift_of_the_total_energy_%_of_the_kick": 0.3}, {"kick_eV": 12.99, "outcome": "MoH leaves", "after_fs": 146, "steps_calculated": 96, "highest_rise_of_the_group's_centre_Å": 4.97, "kinetic_energy_along_the_normal_eV": 2.9, "binding_that_remains_eV": 0.18, "spare_eV": 2.7, "gained_by_changes_of_spin_state_eV": 0.03, "drift_of_the_total_energy_%_of_the_kick": 0.2}], "the_slowest_flight_that_left": {"about": "In r²SCAN, after the kick of 10.29 eV. The rise, the kinetic energy and the pull are along the normal, for the centre of mass of the kicked atoms with any ligands that hung on them, less any that have broken away. Their moment is that within the PAW spheres, which hold only part of it.", "columns": ["fs", "rise_Å", "kinetic_energy_eV", "the_cell's_potential_energy_eV", "pull_back_eV_per_Å", "moment_μB"], "rows": [[13.2, 0.58, 8.69, 1.18, 3.25, 0.0], [23.99, 1.02, 7.89, 2.18, 1.36, 2.14], [36.86, 1.51, 6.89, 3.14, 2.46, 2.95], [52.11, 2.05, 5.68, 4.34, 2.32, 3.34], [67.51, 2.53, 4.29, 5.64, 3.17, 3.28], [87.31, 3.04, 2.51, 7.36, 3.5, 3.81], [111.9, 3.52, 1.47, 8.51, 2.31, 4.28], [145.61, 4.02, 0.86, 9.08, 0.03, 4.48], [187.99, 4.51, 0.6, 9.06, 0.5, 4.53]], "hardest_pull_eV_per_Å": 3.72, "at_a_rise_of_Å": 0.4, "as_Mo_comes_clear": {"angle_from_the_normal_deg": 2, "kinetic_energy_of_its_sideways_motion_eV": 0.0, "kinetic_energy_of_the_slab_eV": 0.6, "largest_move_of_an_atom_of_the_slab_Å": 1.53}}, "tests_of_the_method": {"The frozen removal energy in r²SCAN on a shifted 4×4 mesh": {"eV": 9.09, "difference_eV": 0.03, "difference_%": 0.4}}, "structure": {"about": "In Å, with atoms counted from 0.", "cell": [[10.428, 0.0, 0.0], [-3.792, 8.044, 0.0], [0.0, 0.0, 24.2]], "symbols": ["Mo", "Mo", "Mo", "Mo", "Mo", "Mo", "Mo", "Mo", "Mo", "Mo", "Mo", "Mo", "Mo", "Mo", "Mo", "Mo", "Mo", "Mo", "Mo", "Mo", "Mo", "Mo", "Mo", "Mo", "Mo", "Mo", "Mo", "Mo", "Mo", "Mo", "Mo", "Mo", "Mo", "Mo", "Mo", "Mo", "H", "H", "H", "H", "H", "H", "Mo", "Mo", "Mo", "Mo", "Mo", "Mo", "Mo", "Mo", "Mo", "Mo", "Mo", "Mo", "H", "H", "H", "H", "H", "H", "Mo", "Mo", "Mo", "Mo", "Mo", "Mo", "Mo", "Mo", "Mo", "Mo", "Mo", "Mo", "H", "H", "H", "H", "H", "H"], "positions": [[-0.474, 4.692, 2.0], [0.0, 7.373, 2.0], [1.422, 0.67, 2.0], [1.896, 3.352, 2.0], [2.37, 6.033, 2.0], [4.266, 2.011, 2.0], [4.74, 4.692, 2.0], [5.214, 7.373, 2.0], [6.636, 0.67, 2.0], [7.11, 3.352, 2.0], [-2.844, 6.033, 2.0], [-0.948, 2.011, 2.0], [0.948, 5.362, 4.223], [5.214, 0.0, 4.223], [2.844, 1.341, 4.223], [3.318, 4.022, 4.223], [3.792, 6.703, 4.223], [5.688, 2.681, 4.223], [6.162, 5.362, 4.223], [0.0, 0.0, 4.223], [8.058, 1.341, 4.223], [-1.896, 4.022, 4.223], [-1.422, 6.703, 4.223], [0.474, 2.681, 4.223], [2.37, 6.033, 6.455], [6.636, 0.67, 6.433], [4.266, 2.011, 6.456], [4.74, 4.692, 6.459], [3.774, 6.745, 8.675], [8.06, 1.343, 8.695], [5.706, 2.64, 8.675], [6.159, 5.36, 8.695], [4.741, 4.693, 10.722], [-1.423, -0.67, 10.901], [6.637, 0.671, 11.042], [-3.319, 3.351, 10.909], [5.416, 3.261, 11.802], [8.069, 0.237, 12.215], [2.477, 4.73, 12.215], [6.052, -0.708, 12.213], [4.062, 6.123, 11.802], [5.2, 1.103, 12.213], [7.11, 3.352, 6.455], [11.376, -2.011, 6.433], [9.006, -0.67, 6.456], [9.48, 2.011, 6.459], [8.513, 4.063, 8.675], [12.8, -1.338, 8.695], [10.446, -0.041, 8.675], [10.899, 2.679, 8.695], [9.48, 2.011, 10.722], [3.317, -3.352, 10.901], [11.377, -2.01, 11.042], [1.421, 0.67, 10.909], [10.156, 0.58, 11.802], [12.809, -2.444, 12.215], [7.217, 2.049, 12.215], [10.792, -3.389, 12.213], [8.802, 3.442, 11.802], [9.94, -1.579, 12.213], [8.058, 8.714, 6.455], [12.324, 3.352, 6.433], [9.954, 4.692, 6.456], [10.428, 7.374, 6.459], [9.461, 9.426, 8.675], [13.748, 4.025, 8.695], [11.394, 5.321, 8.675], [11.847, 8.041, 8.695], [10.428, 7.374, 10.722], [4.265, 2.011, 10.901], [12.325, 3.352, 11.042], [2.369, 6.032, 10.909], [11.104, 5.942, 11.802], [13.757, 2.918, 12.215], [8.165, 7.411, 12.215], [11.74, 1.973, 12.213], [9.75, 8.804, 11.802], [10.888, 3.784, 12.213]], "held_atoms": [0, 1, 2, 3, 4, 5, 6, 7, 8, 9, 10, 11, 12, 13, 14, 15, 16, 17, 18, 19, 20, 21, 22, 23], "kicked_atoms": [34, 37], "direction_of_the_kick": [0, 0, 1], "moves_of_over_0.2_Å_by_the_end_of_the_trial_at_10.29_eV": {"Mo 32": [0.03, 0.01, 0.25], "Mo 33": [-0.07, 0.12, 0.16], "Mo 34": [0.05, 0.02, 4.68], "H 36": [0.45, -0.95, 0.15], "H 37": [0.49, -0.29, 0.39], "H 38": [0.32, 0.06, 0.04], "H 39": [-0.13, -0.69, 0.34], "H 40": [-0.68, 1.37, -0.08], "H 41": [-0.61, 0.35, 0.48], "H 56": [0.29, 0.53, 0.36], "H 59": [-0.56, -0.46, -0.1], "Mo 69": [0.01, -0.11, 0.18], "Mo 70": [0.18, 0.08, 0.07]}}, "run_times": ["r²SCAN relaxation in VASP (78 atoms): 882 s on 32 vCPUs (AMD EPYC).", "single point in VASP (r²SCAN), 7 runs (76 to 78 atoms): 257 to 800 s each on 32 vCPUs (AMD EPYC, Intel Xeon).", "single points of a free atom or molecule in VASP, in several spin states (r²SCAN), 3 runs (1 to 2 atoms): 173 to 329 s each on 16 vCPUs (AMD EPYC, Intel Xeon).", "a leg of a r²SCAN trajectory in VASP, 18 runs (78 atoms): 1,928 to 9,684 s each on 32 vCPUs (AMD EPYC, Intel Xeon).", "single points in VASP (r²SCAN, r²SCAN+rVV10, PBEsol, RPBE), 2 runs (76 to 78 atoms): 493 to 555 s each on 32 vCPUs (AMD EPYC, Intel Xeon).", "single points of a free atom or molecule in VASP, in several spin states (r²SCAN, r²SCAN+rVV10, PBEsol, RPBE) (2 atoms): 275 s on 16 vCPUs (AMD EPYC).", "r²SCAN single point in VASP, with Bader's charges by critic2 (78 atoms): 166 s on 32 vCPUs (AMD EPYC)."]}